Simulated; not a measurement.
{"material": "amorphous SiO₂/largely crystalline HfO₂ with an oxide layer of 50% Be and 50% Y", "family": "dipole layers between amorphous silica and largely crystalline hafnia", "design": {"dopant": "Be", "codopant": "Y", "share": 50}, "added_cations_1e14_per_cm2": {"Be": 3.63, "Y": 3.63}, "method": "Learned potentials made this structure. NEP89 quenched the two films, and PET-MAD relaxed them, and then, with every mass set to 25 u, melted the middle of the stack at 5000 K, held it at 3200 K for 4.5 ps, cooled it to 1400 K in 9 ps and then to 100 K, and relaxed it. r²SCAN at 500 eV (PAW, Γ point, dipole correction) then relaxed it for up to 12 steps, towards 0.12 eV/Å. Atoms tagged 0 stayed where the potentials put them, and those tagged 2 moved as one body. The undoped stacks' and crystalline oxides' values were calculated beforehand in the DFT code, with the same PAW files. A threshold shift is the vacuum step of a blank, which is the same stack with a layer of HfO₂, less this stack's.", "check_against_measurements": "This method missed its check: for six elements, differences between mean shifts were 0.32 V off, where 0.25 was allowed and predicting no change gives 0.44. That supports a large change's direction, and not its size. The other quantities are unchecked. No measured shift was compared for Be. Measured with Y alone, in other stacks: −0.14 V for 0.1 nm of its oxide, and −0.22 V for 0.7 nm (Zheng et al., IEEE Transactions on Electron Devices, 2022).", "limits": "There is no silicon channel, gate metal or fixed charge, and the layer was put at the interface by hand. The potentials have no explicit long-range electrostatics. PET-MAD's energies favour large dipoles more than r²SCAN's do, so it probably exaggerates differences between layers. The slab's free faces can set its gap. The melt's height is fixed by an assumed volume for each oxide, which the added thickness mostly repeats.", "note": "This is one small glass. Its step scatters from glass to glass by 0.6 to 1.2 V, depending on the layer, so only the mean of many is a prediction. A state's shares are as the DFT code divides it among the atoms, and another division would give other shares.", "zero_of_the_shifts": "The blank only adds HfO₂ to HfO₂, which should shift nothing, yet its vacuum step lies 0.26 ± 0.05 V from that of the stack with no layer, for an unknown cause. So the zero of these shifts is unsure by about that much, and those from the blank were mostly more negative than the measured ones. This layer's mean shift is negative from the blank and positive from the stack with no layer, so the calculation doesn't show which way it moves a threshold.", "threshold_shift_of_all_cells_V": {"mean": -0.148, "standard_error": 0.07, "cells": 128, "mean_from_the_stack_with_no_layer": 0.117}, "r2SCAN": {"vacuum_step_hafnia_less_silica_eV": -0.896, "slab_gap_eV": 3.829, "highest_filled_state_shares": {"Si": 0.0, "O": 0.95, "Hf": 0.05, "Be": 0.0, "Y": 0.0}, "lowest_empty_state_shares": {"Si": 0.0, "O": 0.43, "Hf": 0.57, "Be": 0.0, "Y": 0.0}, "threshold_shift_V": -0.522, "largest_force_left_eV_per_angstrom": 0.105, "dopants": {"Be": {"effective_coordination_number": 3.37, "oxygen_bond_angstrom": 1.587, "share_of_its_oxygens_on_Si": 0.38, "share_of_its_oxygens_on_Hf": 0.69}, "Y": {"effective_coordination_number": 5.47, "oxygen_bond_angstrom": 2.287, "share_of_its_oxygens_on_Si": 0.37, "share_of_its_oxygens_on_Hf": 0.74}}, "Si_O_Si_bridges": 43, "oxygens_on_one_Si": 10, "O_O_bonds": 0}, "structure_from_the_learned_potentials": {"cell_angstrom": [10.5, 10.5, 29.0], "elements": "Si O O Si Si Si Si O O Si Si O Si O O O O O O Si O O Si O O O O Si O Si O Si O O O O O O Si O O O Si O Si O Si Si O Si O Si Si O O Si O O O O O O O Si O Si O O O O O O O O O Hf Hf Hf O O O Hf O Hf O Hf O Hf Hf Hf O O O Hf O O Hf Hf O O Hf Hf O O O Hf O O Hf O O Hf O O O O O Hf Hf O O Hf O O Hf O O Hf Hf O O O O O O O O O O O Hf O O O Be O O O O O Be O Y Y Y O O O Be Y O Be", "tags": "000110000011010101110110011001011111011101001111100011011110010010101010121212222212222122112112112121211122111211212122112212222111211211211122111111111111111111", "positions_angstrom": [[0.76, 0.581, 6.165], [4.452, 4.374, 8.331], [8.65, 3.185, 7.054], [3.642, 3.451, 12.519], [9.966, 5.135, 10.564], [4.683, 7.5, 6.864], [5.706, 1.906, 6.257], [0.191, 9.733, 6.871], [2.17, 0.05, 5.512], [8.631, 1.666, 6.465], [6.128, 8.533, 10.13], [4.652, 7.831, 10.674], [9.533, 9.768, 8.014], [0.506, 10.397, 18.842], [4.379, 6.017, 6.251], [0.72, 4.452, 11.346], [1.183, 1.844, 7.09], [1.585, 0.565, 10.937], [6.895, 6.975, 15.485], [6.466, 3.378, 14.153], [5.341, 3.475, 5.993], [5.738, 9.871, 9.299], [8.618, 5.466, 13.017], [3.704, 10.429, 7.767], [3.813, 7.754, 8.22], [3.707, 9.871, 12.081], [10.38, 6.701, 10.324], [9.352, 4.511, 7.658], [2.787, 3.875, 6.354], [1.133, 5.21, 12.733], [4.206, 8.718, 5.874], [0.804, 2.112, 15.711], [10.2, 9.972, 9.456], [8.003, 6.966, 13.022], [6.18, 3.797, 15.678], [7.512, 9.355, 14.03], [7.197, 1.58, 5.714], [6.901, 8.893, 11.491], [3.285, 4.282, 9.489], [8.644, 5.049, 11.46], [8.646, 0.603, 7.707], [3.808, 3.826, 10.942], [1.56, 3.396, 7.301], [2.054, 3.38, 8.847], [3.36, 7.368, 9.692], [2.381, 6.91, 15.335], [0.903, 7.647, 11.176], [3.108, 0.698, 11.435], [2.096, 8.196, 10.206], [7.62, 7.162, 8.013], [9.89, 1.242, 5.472], [4.726, 0.668, 8.797], [6.991, 8.243, 13.012], [3.202, 1.893, 12.562], [8.622, 8.436, 8.01], [0.093, 10.404, 10.973], [6.928, 7.252, 9.494], [4.003, 1.198, 10.12], [5.077, 3.587, 13.277], [9.582, 4.357, 9.254], [0.354, 4.46, 7.022], [0.207, 8.953, 11.775], [4.675, 0.869, 5.537], [4.265, 4.461, 6.706], [9.531, 0.757, 11.76], [3.661, 10.243, 6.142], [2.893, 5.837, 9.754], [8.454, 5.859, 7.429], [1.574, 6.747, 12.362], [5.608, 1.663, 7.874], [7.64, 4.407, 13.714], [6.298, 7.531, 7.126], [4.86, 5.012, 19.946], [6.553, 1.576, 23.526], [10.405, 2.122, 14.415], [5.115, 1.575, 22.0], [6.727, 5.547, 16.826], [10.37, 5.07, 21.996], [6.227, 10.324, 21.713], [8.998, 5.069, 23.464], [3.701, 6.83, 21.521], [10.365, 1.574, 21.997], [5.739, 1.37, 16.661], [5.112, 8.576, 22.006], [3.699, 10.328, 21.518], [7.7, 10.323, 23.098], [8.959, 3.314, 21.513], [4.528, 6.932, 19.369], [7.703, 6.822, 23.099], [7.703, 3.319, 23.096], [2.445, 8.342, 19.697], [4.723, 5.806, 16.222], [3.741, 8.58, 23.478], [0.615, 3.583, 18.783], [5.267, 1.897, 19.871], [8.953, 6.824, 21.514], [2.342, 10.312, 19.606], [5.77, 10.357, 18.446], [1.301, 8.575, 23.525], [10.201, 9.107, 14.897], [2.45, 6.824, 23.103], [7.392, 2.968, 19.715], [6.236, 3.323, 21.705], [10.22, 7.91, 19.73], [7.454, 0.94, 18.864], [3.726, 3.344, 19.398], [0.986, 3.322, 21.705], [6.558, 5.07, 23.526], [9.261, 0.812, 17.958], [8.927, 9.294, 17.993], [2.209, 4.722, 19.607], [2.452, 3.322, 23.099], [0.838, 8.094, 17.465], [5.262, 8.803, 19.83], [0.979, 6.824, 21.712], [1.086, 5.105, 17.419], [0.977, 10.325, 21.712], [1.304, 6.662, 18.979], [2.448, 10.326, 23.102], [8.993, 8.574, 23.469], [9.44, 2.424, 19.338], [8.444, 6.514, 19.371], [3.743, 1.575, 23.475], [3.708, 3.321, 21.517], [2.808, 5.205, 16.32], [6.228, 6.825, 21.715], [1.306, 5.072, 23.525], [10.364, 8.575, 21.998], [5.119, 5.072, 22.002], [10.199, 5.37, 13.557], [3.182, 6.561, 17.983], [10.249, 5.273, 19.741], [8.949, 10.325, 21.511], [6.328, 6.691, 18.498], [6.059, 9.168, 16.945], [6.553, 8.574, 23.528], [2.046, 2.101, 19.347], [6.999, 1.838, 14.231], [1.3, 1.578, 23.527], [8.338, 0.615, 16.127], [1.459, 8.781, 15.709], [1.358, 0.57, 16.037], [3.747, 5.073, 23.47], [8.993, 1.569, 23.471], [4.449, 8.603, 12.178], [4.109, 3.318, 17.424], [6.765, 3.616, 17.978], [8.618, 6.234, 17.427], [3.354, 9.54, 15.464], [7.659, 4.909, 20.034], [5.673, 2.973, 16.991], [10.479, 2.459, 17.104], [8.276, 8.551, 16.069], [9.103, 0.525, 13.845], [4.804, 7.878, 15.491], [5.365, 7.965, 13.268], [2.168, 3.052, 15.707], [3.72, 0.144, 18.215], [6.979, 1.223, 15.709], [3.501, 1.144, 16.222], [2.494, 4.431, 13.239], [10.353, 8.922, 18.524]]}, "structure_after_r2SCAN": {"cell_angstrom": [10.5, 10.5, 29.0], "elements": "Si O O Si Si Si Si O O Si Si O Si O O O O O O Si O O Si O O O O Si O Si O Si O O O O O O Si O O O Si O Si O Si Si O Si O Si Si O O Si O O O O O O O Si O Si O O O O O O O O O Hf Hf Hf O O O Hf O Hf O Hf O Hf Hf Hf O O O Hf O O Hf Hf O O Hf Hf O O O Hf O O Hf O O Hf O O O O O Hf Hf O O Hf O O Hf O O Hf Hf O O O O O O O O O O O Hf O O O Be O O O O O Be O Y Y Y O O O Be Y O Be", "tags": "000110000011010101110110011001011111011101001111100011011110010010101010121212222212222122112112112121211122111211212122112212222111211211211122111111111111111111", "positions_angstrom": [[0.76, 0.581, 6.165], [4.452, 4.374, 8.331], [8.65, 3.185, 7.054], [3.549, 3.522, 12.511], [9.865, 5.172, 10.576], [4.683, 7.5, 6.864], [5.706, 1.906, 6.257], [0.191, 9.733, 6.871], [2.17, 0.05, 5.512], [8.631, 1.666, 6.465], [6.076, 8.531, 10.156], [4.578, 7.842, 10.666], [9.533, 9.768, 8.014], [0.154, 10.621, 18.943], [4.379, 6.017, 6.251], [0.592, 4.472, 11.372], [1.183, 1.844, 7.09], [1.497, 0.626, 10.949], [6.594, 7.181, 15.562], [6.287, 3.536, 14.229], [5.341, 3.475, 5.993], [5.718, 9.877, 9.317], [8.496, 5.534, 13.043], [3.704, 10.429, 7.767], [3.813, 7.754, 8.22], [3.615, 9.916, 12.053], [10.296, 6.73, 10.308], [9.352, 4.511, 7.658], [2.787, 3.875, 6.354], [1.022, 5.245, 12.74], [4.206, 8.718, 5.874], [0.464, 2.324, 15.826], [10.148, 10.0, 9.476], [7.84, 7.015, 13.132], [5.934, 4.026, 15.722], [7.279, 9.454, 14.086], [7.197, 1.58, 5.714], [6.774, 8.876, 11.555], [3.269, 4.302, 9.476], [8.53, 5.144, 11.468], [8.646, 0.603, 7.707], [3.77, 3.887, 10.94], [1.56, 3.396, 7.301], [2.054, 3.38, 8.847], [3.301, 7.377, 9.673], [2.039, 7.11, 15.434], [0.841, 7.668, 11.146], [3.034, 0.751, 11.409], [2.022, 8.2, 10.15], [7.62, 7.162, 8.013], [9.89, 1.242, 5.472], [4.726, 0.668, 8.797], [6.809, 8.283, 13.111], [3.142, 1.956, 12.525], [8.622, 8.436, 8.01], [0.017, 10.429, 11.013], [6.909, 7.283, 9.493], [3.952, 1.215, 10.089], [4.95, 3.732, 13.292], [9.582, 4.357, 9.254], [0.354, 4.46, 7.022], [0.18, 8.97, 11.779], [4.675, 0.869, 5.537], [4.265, 4.461, 6.706], [9.444, 0.738, 11.836], [3.661, 10.243, 6.142], [2.83, 5.849, 9.7], [8.454, 5.859, 7.429], [1.51, 6.753, 12.319], [5.608, 1.663, 7.874], [7.52, 4.473, 13.745], [6.298, 7.531, 7.126], [4.492, 5.265, 20.037], [6.174, 1.836, 23.622], [10.06, 2.316, 14.53], [4.736, 1.834, 22.096], [6.398, 5.773, 16.931], [9.992, 5.33, 22.092], [5.848, 10.583, 21.809], [8.619, 5.329, 23.56], [3.322, 7.09, 21.617], [9.986, 1.834, 22.093], [5.423, 1.607, 16.734], [4.734, 8.836, 22.102], [3.32, 10.588, 21.614], [7.322, 10.583, 23.194], [8.581, 3.574, 21.609], [4.168, 7.18, 19.459], [7.324, 7.082, 23.194], [7.325, 3.579, 23.192], [2.114, 8.586, 19.765], [4.403, 6.045, 16.342], [3.363, 8.84, 23.574], [0.257, 3.822, 18.889], [4.909, 2.157, 19.968], [8.574, 7.084, 21.61], [1.994, 10.558, 19.709], [5.425, 10.573, 18.538], [0.922, 8.835, 23.621], [9.906, 9.33, 14.99], [2.072, 7.084, 23.199], [7.032, 3.217, 19.817], [5.857, 3.583, 21.801], [9.874, 8.159, 19.843], [7.096, 1.175, 18.971], [3.381, 3.589, 19.485], [0.608, 3.582, 21.801], [6.18, 5.33, 23.622], [8.907, 1.024, 18.082], [8.553, 9.504, 18.143], [1.841, 4.944, 19.692], [2.073, 3.582, 23.195], [0.459, 8.322, 17.557], [4.911, 9.056, 19.924], [0.601, 7.084, 21.808], [0.724, 5.336, 17.518], [0.599, 10.585, 21.808], [0.93, 6.898, 19.079], [2.069, 10.585, 23.198], [8.615, 8.834, 23.564], [9.088, 2.654, 19.455], [8.06, 6.778, 19.484], [3.364, 1.835, 23.57], [3.33, 3.581, 21.613], [2.475, 5.435, 16.458], [5.849, 7.085, 21.811], [0.928, 5.332, 23.621], [9.986, 8.835, 22.094], [4.74, 5.332, 22.097], [10.087, 5.451, 13.554], [2.82, 6.771, 18.094], [9.89, 5.523, 19.847], [8.571, 10.585, 21.607], [5.976, 6.949, 18.596], [5.714, 9.394, 17.028], [6.175, 8.833, 23.624], [1.707, 2.337, 19.433], [6.754, 1.984, 14.336], [0.922, 1.838, 23.623], [8.024, 0.766, 16.234], [1.149, 8.99, 15.814], [1.042, 0.789, 16.142], [3.368, 5.333, 23.566], [8.614, 1.829, 23.567], [4.356, 8.65, 12.154], [3.796, 3.564, 17.505], [6.426, 3.852, 18.065], [8.269, 6.467, 17.548], [3.044, 9.745, 15.571], [7.294, 5.157, 20.122], [5.364, 3.204, 17.056], [10.132, 2.658, 17.216], [7.98, 8.75, 16.192], [8.845, 0.666, 13.907], [4.505, 8.088, 15.532], [5.174, 8.014, 13.306], [1.815, 3.278, 15.818], [3.382, 0.384, 18.316], [6.68, 1.395, 15.812], [3.177, 1.364, 16.323], [2.376, 4.459, 13.23], [9.999, 9.156, 18.636]]}, "run_times": ["melt and quench of 2 cells with the learned potential PET-MAD, 64 runs (162 atoms): 2,547 to 5,842 s each on 4 vCPUs (AMD EPYC, Intel Xeon).", "r²SCAN relaxation, 128 runs (162 atoms): 96 to 943 s each on 16 vCPUs (AMD EPYC, Intel Xeon).", "HSE06 single point, 4 runs (162 atoms): 410 to 901 s each on 16 vCPUs (AMD EPYC, Intel Xeon)."]}